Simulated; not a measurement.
{"formula": "Ba3GeO", "space_group": "Pnma", "property": "core-level binding energy in X-ray photoemission", "of": {"line": "Ba 3d5/2"}, "method": {"name": "HSE06 without the valence electrons' spin–orbit coupling, with a core electron taken out of one atom in a supercell of 40 atoms, and the valence electrons relaxed (ΔSCF)", "program": "dft", "known_error": "In our tests without moments, this calculation in HSE06 put 15 measured lines of elements past Ti too low by 0.4 to 2.8 eV, and in our runs it put the 3d lines of Ba and Cs about 5 eV below estimates that add r²SCAN's shift to the metal's measured line, so only differences between one element's crystals should be set against measurements."}, "notes": ["The hole leaves the supercell charged. The DFT code adds 0.14 eV for its periodic images, with the electrons' permittivity of 14.0 to 14.2 that it gives in r²SCAN.", "Counted from the valence band's top, an energy tells as much of that top as of the atom's charge, and a spectrum that is counted from the Fermi level would lie higher.", "The sites of Ba are numbered as the structure lists them, and a value without a site is the mean over its atoms.", "The energies are the calculation's own, with no measured line to set their scale. In the supercell, the DFT code's search for a lower state of the electrons was off. Satellites, vibrations and surfaces are left out."], "caution": "The crystal's structure or ground state is in some doubt; see the notes after the results.", "structure": {"cell": {"a": 7.58, "b": 10.705, "c": 7.511}, "sites": [["Ba", "4c", 0.0148, 0.25, 0.073], ["Ba", "8d", 0.217, 0.0379, 0.7162], ["Ge", "4c", 0.4706, 0.25, 0.9902], ["O", "4a", 0, 0, 0]], "relaxed_in": "r²SCAN+rVV10", "starting_structure": "a calculated one from the Materials Project"}, "values": {"binding_energy_from_the_valence_band_top_eV": 775.95, "binding_energy_from_the_valence_band_top_by_site_eV": {"Ba1": 775.96, "Ba2": 775.95}, "counted_from": "the valence band's top"}, "ground_state": {"method": "r²SCAN+rVV10", "program": "dft", "energy_above_hull_meV_per_atom": 0, "magnetic_order": "none"}, "notes_on_the_results": {"notes": ["The same calculation in plain r²SCAN gives a mean of 778.91 eV. Part of that difference is the core's own, and alike in all of the element's crystals.", "The remaining notes are on the crystal's structure and ground state.", "In r²SCAN+rVV10, a gap as narrow as this crystal's is often half the real one, or less."]}, "run_times": {"this_property": ["HSE06 single point (20 atoms, 16 k-points): 38 s on 16 vCPUs (AMD EPYC).", "r²SCAN DFPT permittivity and Born charges with their ground state (20 atoms, 72 k-points, 486-point k-mesh for the density and further k-points of its own for the field's response): 10 s on one H100 GPU.", "pydefect, image-charge correction: 2 s on 4 vCPUs (AMD EPYC).", "HSE06 ΔSCF core-level binding energy from a ground state and a spin-polarised core-hole run, 2 runs (40 atoms, 8 k-points): 16 to 24 min each on 32 vCPUs (AMD EPYC).", "r²SCAN+rVV10 single point (20 atoms, 16 k-points): 16 s on 4 vCPUs (AMD EPYC).", "r²SCAN single point (20 atoms, 16 k-points): 19 s on 4 vCPUs (AMD EPYC).", "r²SCAN ΔSCF core-level binding energy from a ground state and a spin-polarised core-hole run, 2 runs (40 atoms, 8 k-points): 2.1 to 2.7 min each on 16 vCPUs (AMD EPYC).", "Together these used 23 vCPU-hours and 10 s of an H100."]}}